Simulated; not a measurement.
{"formula": "CaCu2V2O8", "space_group": "P2_1/c", "property": "effective masses", "method": {"name": "r²SCAN without spin–orbit coupling or phonons, as the bare bands' conductivity masses, averaged over each edge's carriers at 300 K", "program": "The DFT code and BoltzTraP2 26.3.1"}, "notes": ["A carrier's mass is the harmonic mean over directions.", "The distance to the next band is the least at one k-point, among the states within 0.1 eV of the edge.", "The moments are held in their order, which a real crystal may have lost at 300 K. Another order, even of nearly the same energy, can halve or double a heavy mass.", "Values are capped at 50 mₑ. A heavier mass is only rough, and the interpolation's noise can make it far too light.", "Coordinates of k are in the reciprocal axes of the conventional cell.", "The remaining notes are on the crystal's structure and ground state.", "r²SCAN can choose the wrong magnetic order, or give one to a crystal that really has none."], "caution": "Some of these results are doubtful; see the notes after them.", "values": {"electron_mass_mₑ": 13, "electron_masses_by_direction_mₑ": {"along b": 7.9, "along a": 11, "normal to the ab plane": "over 50"}, "electron_density_of_states_mass_mₑ": 9.4, "effective_density_of_conduction_states_at_300_K_per_cm3": 7.2e+20, "conduction_bottom_at": "zone-boundary point k = (0.5, 0, 0)", "distance_to_the_next_conduction_band_of_its_spin_eV": 0.0, "hole_mass_mₑ": 21, "hole_masses_by_direction_mₑ": {"at 13° from c": 13, "along b": 22, "at 13° from the normal to the bc plane": 45}, "hole_density_of_states_mass_mₑ": 12, "effective_density_of_valence_states_at_300_K_per_cm3": 1e+21, "valence_top_at": "Γ", "distance_to_the_next_valence_band_of_its_spin_eV": 0.0}, "structure": {"cell": {"a": 6.507, "b": 8.648, "c": 12.073, "beta": 96.81}, "sites": [["Ca", "4e", 0.1615, 0.1729, 0.4828], ["Cu", "4e", 0.2462, 0.6812, 0.8468], ["Cu", "4e", 0.4046, 0.0539, 0.8631], ["V", "4e", 0.0805, 0.0362, 0.1693], ["V", "4e", 0.3899, 0.5948, 0.1396], ["O", "4e", 0.0114, 0.224, 0.1329], ["O", "4e", 0.1152, 0.0908, 0.8816], ["O", "4e", 0.1256, 0.0206, 0.3117], ["O", "4e", 0.1776, 0.5924, 0.0465], ["O", "4e", 0.3037, 0.5055, 0.6163], ["O", "4e", 0.3382, 0.6302, 0.2778], ["O", "4e", 0.4536, 0.2358, 0.4028], ["O", "4e", 0.5167, 0.5892, 0.8716]], "relaxed_in": "r²SCAN", "starting_structure": "a calculated one from the Materials Project"}, "ground_state": {"method": "r²SCAN", "program": "dft", "energy_above_hull_meV_per_atom": 17, "magnetic_order": "antiferromagnetic"}, "notes_on_the_results": {"notes": ["Electrons, whose edge lies at the zone-boundary point k = (0.5, 0, 0): 7.90 mₑ along b, 11.4 along a and 99 normal to the ab plane, with a harmonic mean of 13.4. Their density-of-states mass, with all bands and valleys, is 9.38 mₑ. At the edge's own wavevector, the next band of its spin lies 0.02 eV higher. Among the states within 0.1 eV of the edge, that vertical distance falls to zero.", "HSE06 puts the conduction bottom at zone-boundary point k = (0.5, 0.5, 0), so the electrons' masses may differ from these.", "The gap of these bands, 1.30 eV, is well under HSE06's, 3.46, but HSE06 can overstate the gaps of such compounds, so either may be the nearer.", "The remaining notes are on the crystal's structure and ground state.", "Without a U, the gap in r²SCAN of a compound with moments on an open d shell can be several times too narrow."], "on_the_method": {"known_error": "We have no test on magnets or on bands as narrow as its electrons' and holes', whose masses depend strongly on the functional, and whose real carriers often hop as small polarons."}}, "run_times": {"this_property": ["r²SCAN single point with band energies, 7 runs (52 atoms, 75 k-points, spin-polarised): from 96 s (bands at 5 k-points) to 14 min (bands at 160 k-points) on 16 vCPUs (Intel Xeon), summing to 60 min.", "BoltzTraP2, band interpolation and Boltzmann transport (52 atoms, 20 bands, 144 irreducible k-points): 6 s on 4 vCPUs (Intel Xeon).", "Together these used 16 vCPU-hours."]}}